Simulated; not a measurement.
{"formula": "Ni2ZnAl", "space_group": "P4/mmm", "property": "phonon-limited electrical resistivity", "method": {"name": "Harmonic phonons and their coupling to the electrons by linear response in r²SCAN, without spin–orbit coupling, and then the Boltzmann equation, whose result our own script scales to the converged plasma energy", "program": "dft", "known_error": "In our tests it gave 0.35 to 1.6 times the measured resistivities of 37 compounds, and typically 0.85 times."}, "notes": ["The mesh of phonons stands for a supercell 11 Å wide. The electrons' smearing of 0.4 eV, with which the phonons were calculated, can hide a weak charge-density wave. For the sums over the Fermi surface, the phonons and their coupling were interpolated onto a much denser mesh.", "The resistivity that is given without an axis is the inverse of the conductivity's mean over directions, the mean free path is a mean too, and the plasma energy a root mean square.", "The mean free path isn't scaled to the converged plasma energy, and its convergence with the mesh for the Fermi surface wasn't checked. With an eighth of the points on the mesh for the Fermi surface, the resistivity comes out within 1%, and the wire's differs by under 1%. The full mesh's density of states is within 3% of the converged one. The phonons' own mesh wasn't refined.", "In our tests on 20 superconductors, λ in r²SCAN was typically 1.5 times the value inferred from experiment."], "structure": {"cell": {"a": 2.853, "c": 5.723}, "sites": [["Ni", "2g", 0, 0, 0.2553], ["Zn", "1c", 0.5, 0.5, 0], ["Al", "1d", 0.5, 0.5, 0.5]], "relaxed_in": "r²SCAN", "starting_structure": "a calculated one from the Alexandria database"}, "values": {"resistivity_300K_microohm_cm": 7.9, "resistivity_by_axis_300K_microohm_cm": {"a": 7.7, "c": 8.2}, "resistivity_rise_300K_percent_per_K": 0.36, "resistivity_77K_microohm_cm": 1.3, "resistivity_of_8nm_wire_along_best_of_three_axes_300K_microohm_cm": 18, "current_weighted_mean_free_path_300K_nm": 12, "drude_lifetime_300K_fs": 15, "electronic_thermal_conductivity_by_wiedemann_franz_300K_W_per_m_K": 93, "plasma_energy_eV": 6.3, "plasma_energy_by_axis_eV": {"a": 6.3, "c": 6.3}, "root_mean_square_fermi_speed_1e6_m_per_s": 0.61, "states_of_both_spins_at_fermi_level_per_eV_per_atom": 0.49, "electron_phonon_coupling_lambda": 0.27, "transport_electron_phonon_coupling": 0.31, "phonon_energy_below_which_half_of_the_transport_coupling_lies_meV": 16, "phonon_energy_below_which_half_of_the_resistivity_at_77K_lies_meV": 13}, "ground_state": {"method": "r²SCAN", "program": "dft", "energy_above_hull_meV_per_atom": 0, "magnetic_order": "none"}, "notes_on_the_results": {"notes": ["In μΩ cm, the resistivity is 1207 times the transport coupling, λ_tr, over the square of the plasma energy in eV, times 0.96 for how fully 300 K excites the phonons, and times 0.88 for the rest: the current favours the states that scatter least, and the bands change within kT of the Fermi level. The rise with temperature and the value at 77 K are by Ziman's formula, which at 77 K lay 10 to 80% above the full Boltzmann equation in our tests.", "The wire is a square one along a, the best of three directions at right angles, whose walls scatter every electron diffusely. Wires in other directions may differ: in our two tests on cubic metals, they gave up to 7% more in NiAl, and about twice as much in ReO₃."]}, "run_times": {"this_property": ["r²SCAN single point (4 atoms, 192 k-points): 3 s on 4 vCPUs (AMD EPYC).", "r²SCAN relaxation (4 atoms, 810 k-points, 6 steps): 7 s on 4 vCPUs (AMD EPYC).", "r²SCAN relaxation (4 atoms, 4,536 k-points, 5 steps): 7 s on 16 vCPUs (Intel Xeon).", "r²SCAN DFPT electron–phonon coupling with its ground state, Boltzmann resistivity and Eliashberg equations (4 atoms, 864 k-points, 32-point q-mesh, 10,976-point fine k- and q-mesh): 8.5 min on 16 vCPUs (Intel Xeon).", "Together these used 2.3 vCPU-hours."]}}